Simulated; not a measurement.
{"formula": "LaRhAuSn2", "space_group": "P4/nmm", "property": "optical response and colour of a metal", "method": {"name": "r²SCAN", "program": "dft", "known_error": "In our tests on 21 metals, its reflectance near 633 nm missed the measured one by 4 percentage points in the median, but by 19 to 28 in copper, TiN and AuAl₂, and in an earlier test by 38 in VN."}, "notes": ["The spectrum is that of independent particles, without local fields or spin–orbit coupling. The free electrons' damping isn't calculated, but taken as 0.1 eV. The transitions between bands are smeared by 0.1 eV, and their lifetimes, which would smooth peaks and dips, are left out.", "A reflectance is a flat surface's at normal incidence, and the colour is that of its mirror reflection in daylight. They and ε are means over polarisations. The film is free-standing and has that mean ε, and the sunlight is AM1.5G. The sphere is far smaller than the wavelength, and a value for a range is a mean over photon energy. The dip is the lowest clear local minimum from 390 to 750 nm, and its place is only rough.", "r²SCAN puts the filled d bands of Au too high, so any transitions from them begin too low, in a true metal by some tenths of an eV. r²SCAN misplaces the f levels of La, so the transitions from or to them are unreliable.", "The lowest plasmon is taken as the first energy at which ε₁ rises through zero with an ε₂ under 2, or under 5 if that zero is sharp. The strongest peak of energy loss can lie far higher. Over 8 eV ε₁ often grazes zero, so the plasmon can be many eV wide, and another zero could have counted. Its energy hasn't been tested against measurement."], "structure": {"origin_choice": 2, "cell": {"a": 4.643, "c": 10.687}, "sites": [["La", "2c", 0.25, 0.25, 0.2497], ["Rh", "2c", 0.25, 0.25, 0.6176], ["Au", "2a", 0.75, 0.25, 0], ["Sn", "2b", 0.75, 0.25, 0.5], ["Sn", "2c", 0.25, 0.25, 0.8561]], "relaxed_in": "r²SCAN", "starting_structure": "a calculated one from the Open Quantum Materials Database"}, "values": {"unscreened_plasma_energy_of_free_electrons_eV": 4.58, "least_unscreened_plasma_energy_over_polarisations_eV": 3.44, "polarisation_of_plasmon_and_onset": "across c", "lowest_plasmon_eV": 11.57, "interband_onset_eV": null, "reflectance_percent": {"450 nm": 41, "550 nm": 48, "633 nm": 50, "650 nm": 51}, "permittivity_at_633_nm": {"ε1": -1.8, "ε2": 13}, "dip_in_reflectance": {"wavelength_nm": 400, "reflectance_percent": 36}, "interband_ε2": {"0.5 eV": 53, "0.75 eV": 36, "1 eV": 29, "1.25 eV": 19, "1.5 eV": 16, "2 eV": 13, "3 eV": 8.8, "5 eV": 7.3}, "plasmonic_quality_−ε1/ε2_at_633_nm": 0.14, "colour_CIELAB": {"L*": 75, "a*": -2, "b*": 7, "C*": 7}, "sunlight_absorbed_by_an_opaque_piece_percent": 43, "daylight_through_a_10_nm_film_percent": 34, "width_of_hyperbolic_range_eV": 0.0, "absorption_of_a_small_sphere_in_water_um2_per_um3": {"400 to 700 nm": 21, "700 to 1350 nm": 7.1}, "mean_interband_ε2_from_800_to_2500_nm": 28}, "ground_state": {"method": "r²SCAN", "program": "dft", "energy_above_hull_meV_per_atom": 0, "magnetic_order": "none"}, "notes_on_the_results": {"notes": ["The free electrons' plasma energy is 4.58 eV (5.1 across c and 3.4 along c). The plasmon is given for light polarised across c, where the crystal conducts best. That polarisation's ε₁ first rises through zero at 2.82 eV, but with an ε₂ of 8.9 that is too damped to count as a plasmon. The lowest zero that is sharp, or has little loss, is the plasmon at 11.57 eV.", "Up to 8 eV, the mean ε₂ of the transitions between bands has a local peak of 12 at 3.6 eV. For light polarised across c, the ε₂ of the transitions between bands is already over 1 at 0.3 eV, the lowest energy that is looked at, so no onset is given. A clear window, in which it stays under 1 just above the plasmon, is looked for only where the plasmon lies under 5 eV.", "At 633 nm, depending on the polarisation, it reflects 50% across c and 48% along c, a contrast of 2 points.", "Between 0.5 and 5 eV, a small sphere of it in water absorbs with its most prominent peak at 2.84 eV, where its cross-section for each volume is 28 μm² per μm³ and ε is 0.15 + 8.8i for the polarisation that absorbs most. By 5 eV that cross-section has risen further, to 59. The sphere's plasmon needs ε₁ near −3.5 and a small ε₂.", "From 4.49 eV to 4.97 eV, ε₁ is negative for one polarisation and positive for another, and that is the widest of several such stretches. But to count as hyperbolic it has to be larger in size than ε₂ in both, and no such range is 0.05 eV wide. Within that stretch it comes nearest at 4.74 eV, where ε is −0.63 + 7.0i across c and 0.70 + 7.8i along c."]}, "run_times": {"this_property": ["r²SCAN single point with independent-particle optics (10 atoms, 256 k-points, 128-point k-mesh for the optics, 177 bands, k·p interpolation between the k-points): 94 s on 4 vCPUs (AMD EPYC)."]}}